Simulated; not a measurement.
{"formula": "TlAgS", "space_group": "Pnma", "property": "surface energy and band edges", "of": {"face": "(1 0 1)", "termination": "Ag, with Tl2S at 0.17 Å beneath it as cut"}, "method": {"name": "r²SCAN on a slab, with HSE06 for the band edges that are marked so", "program": "dft", "known_error": "In our tests on ten faces, ionisation energies were on average 0.4 eV off in HSE06 and 0.8 in r²SCAN, and up to 1.1 and 1.7 too low (MgO), and seven faces' affinities 0.3 and 0.4 eV off on average, and up to 0.9 and 1.2; the surface energy is untested."}, "notes": ["The slab is bare and stoichiometric. A learned potential (PET-OMat) chose its cut and starting positions, from which r²SCAN relaxed it, with its middle held. A reconstruction may have been missed.", "The remaining notes are on the crystal's structure and ground state.", "r²SCAN puts Cu's and Ag's filled d levels too high, so such a compound's gap is typically 0.6 to 1.1 eV too narrow, and can close."], "caution": "Some of these results are doubtful; see the notes after them.", "values": {"surface_energy_J_per_m2": 0.3, "ionisation_energy_eV": 4.26, "electron_affinity_eV": 3.61, "ionisation_energy_hse06_eV": 4.52, "electron_affinity_hse06_eV": 3.45, "gap_at_face_eV": 0.65, "tensile_surface_stress_averaged_over_directions_N_per_m": -0.3, "outer_atoms_move_out_from_slab_middle_A": {"Ag": -0.43}}, "structure": {"cell": {"a": 9.235, "b": 4.4, "c": 7.181}, "sites": [["Tl", "4c", -0.0011, 0.25, 0.2279], ["Ag", "4c", 0.2349, 0.25, 0.5721], ["S", "4c", 0.3053, 0.25, 0.9105]], "relaxed_in": "r²SCAN", "starting_structure": "a calculated one from the Materials Project", "slab": {"atoms": 36, "thickness_A": 17.0, "surface_cell": {"a": 4.4, "b": 11.7, "gamma": 90.0}}}, "ground_state": {"method": "r²SCAN", "program": "dft", "energy_above_hull_meV_per_atom": 13, "magnetic_order": "none"}, "notes_on_the_results": {"notes": ["Relaxing moves Ag atoms by up to 1.0 Å, so the values are of a face that has rearranged, and may no longer end as it was cut.", "The cut breaks 3.9 Ag–S (2.52 Å) bonds per nm², besides 11.7 Tl–Ag (3.25 to 3.48 Å) and 11.7 Tl–S (3.63 to 3.70 Å) contacts, for the two new faces together.", "The values leave out spin–orbit coupling, which takes the crystal's gap from 0.65 to 0.56 eV, and can move both band edges.", "The remaining notes are on the crystal's structure and ground state.", "The crystal's relaxation moved far from the starting structure."]}, "run_times": {"this_property": ["The learned potential PET-OMat, first guess at the structure, which DFT may not use (12 atoms): 13 s on 4 vCPUs (AMD EPYC).", "The learned potential PET-OMat, screening and relaxations of candidate slabs, 3 runs (at most 128 atoms): from 35 s (1 face) to 5.8 min (13 faces) on 16 vCPUs, summing to 7.9 min.", "r²SCAN relaxation in a fixed cell, 6 runs (cell with vacuum): from 27 s (36 atoms, 12 k-points, 5 steps) to 44 s (24 atoms, 12 k-points, 7 steps) on 16 vCPUs, summing to 3.5 min.", "r²SCAN single point, 6 runs (cell with vacuum): from 12 s (24 atoms, 21 k-points) to 26 s (36 atoms, 28 k-points) on 16 vCPUs, summing to 1.9 min.", "r²SCAN single point, 6 runs: from 22 s (12 atoms, 126 k-points) to 46 s (24 atoms, 8 k-points, cell with vacuum) on 4 vCPUs (Intel Xeon), summing to 3.1 min.", "r²SCAN single point with band energies, 3 runs (36 atoms, cell with vacuum): from 27 s (28 k-points, bands at 21 k-points) to 56 s (28 k-points, bands at 26 k-points) on 16 vCPUs, summing to 2.0 min.", "r²SCAN single point with band energies, 2 runs (12 atoms, 72 k-points, bands at 1 k-point): 17 s each on 4 vCPUs (Intel Xeon).", "HSE06 single point with band energies (12 atoms, 72 k-points, bands at 3 k-points): 46 s on 16 vCPUs (Intel Xeon).", "HSE06 single point (12 atoms, 72 k-points): 2.0 min on 16 vCPUs (AMD EPYC).", "HSE06 single point, 3 runs (24 atoms, cell with vacuum): from 79 s (8 k-points) to 1.9 min (12 k-points) on 16 vCPUs (Intel Xeon), summing to 4.7 min.", "Together these used 6.3 vCPU-hours.", "These runs were for 3 cuts of its faces together."]}}